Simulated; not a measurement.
{"case": "O in place of N at the interface of Pt(311) on GaN(10-10)", "method": "The results below are calculated by density functional theory, and not measured. Each follows the name of its functional. The learned potential PET-MAD relaxed 84 starting structures. From its lowest and displacements of the best, r²SCAN in our DFT code (PAW, 500 eV, Gaussian smearing of 0.1 eV) relaxed 19 to 0.02 eV/Å on a shifted 4×3 k-mesh, and gave the listed sites' values on 7×5. The slab has a dipole correction. Its two ends are held, at the distance that PET-MAD's relaxation or else the clean cell gave, unless r²SCAN's stress across it was over 0.3 GPa and so reset that. HSE06, also in our DFT code, ran on the whole cell at r²SCAN's structures. Its value is its difference from r²SCAN on 4×3, added to r²SCAN's. Taking that on 2×2 instead moves the energies and shifts that are given by up to 0.02 eV. For 3 of HSE06's sites our DFT code warned that a state with a gap or unpaired electrons might lie lower, which wasn't pursued. Band edges are the bulk crystal's in the same functional, placed in the cell by the potential at its atoms. For the lower density, only each region's lowest site, and any undistorted rival of a distorted one, were relaxed again by r²SCAN in a wider cell, with spin where they had it and values on 3×3. The meshes leave a change of under about 0.03 eV between the densities unresolved. A site has spin only where a moment is given. Nothing has spin–orbit coupling.", "check_against_measurements": "Too few measurements were found to check this method on compounds: r²SCAN missed 5 measured shifts of the barrier, all but one by hydrogen at an unknown density, by 0.06 eV (root mean square), against 0.14 eV for guessing no change. At contacts on Si and Ge the same method failed its checks of both segregation energies and shifts. No measurement tested a segregation or partition energy at a contact on a compound, which site is lowest, the barriers themselves, or any value in HSE06 or at the lower density.", "numerical_checks": "In 24 cases at contacts, r²SCAN single points in VASP came within 0.08 eV of our DFT code's for one segregation energy each and any shift, and a finer k-mesh moved those by up to 0.04 eV. A longer search found no lower site for that energy but for a form of Se in Si that only a dense sheet can take. A slab thinner by a fifth moved four dopants' energies at one contact by up to 0.07 eV from the semiconductor's interior and 0.13 eV from the metal's.", "limits": "This is one ordered interface at 0 K, with one dopant atom in each cell. It has no steps, dislocations, vacancies, clusters or second phases, which can dominate a real sample, and nothing tests whether so much of the dopant would dissolve.", "interface": "Calculated figures here are r²SCAN's, unless another method is named. Pt (fcc, space group Fm-3m, with a = 3.94 Å before straining) is laid with its (311) face on GaN(10-10), and its [1 −2 −1] direction along the semiconductor's [1 −2 1 0]. The semiconductor has r²SCAN's own lattice, and the contact is strained to fit it, by −1.1% along that direction and −2.8% across it. That leaves it under a mean compression of 3.6 GPa, which a relaxed film lacks. That stress raises a dopant's energy inside the contact by about 0.11 eV for each 5 Å³ that it adds, and does the opposite for one that shrinks the crystal. This orientation was picked because it fits a small cell, and needn't be the one in which a real film grows. The GaN ends in a plane of 3 Ga and 3 N. The next plane has 1 Pt, and the one over it 4 Pt. At the interface, 1 Pt lies off the contact's own sites, and is counted with it. The bonds from the semiconductor to the contact, up to 1.2 times the sum of the covalent radii, are 4 Ga–Pt of 2.41 to 2.87 Å and 3 N–Pt of 2.08 to 2.10 Å. The contact lacks 1 Pt, whose site 2.3 Å over the boundary is empty. The slab has 23 Å of the semiconductor under 15 Å of the contact. The contact's far face is held on the strained crystal's sites, and is bare. Hydrogen closes every bond of the semiconductor's far face. The learned potential PET-MAD searched over where the contact begins and how the two lie, with single atoms of Pt added or removed, and r²SCAN relaxed 10 of its lowest structures. The lowest of those was taken. Short anneals with that potential then found no lower arrangement of the same atoms. The search may have missed a lower structure, and kept only abrupt ones, so any mixing or further reaction of the two crystals is left out. The structure wasn't compared with a measured one.", "definitions": "The segregation energy is that of the cell with O on the lowest site found at the interface, less that with it on the lowest found in one side's interior, both in place of N. It is negative where the dopant prefers the interface, which reaches from about 4.0 Å under the boundary to 4.1 Å over it. The boundary is the height at which GaN, below, meets Pt. The energies in sites count from that lowest site at the interface. Every cell is neutral and has one dopant, so in an interior too the dopants form a sheet. Its carriers can pass to the other side, 1 to 2 nm away, so that reference isn't a bulk crystal's at a set Fermi level. The shift is the doped cell's barrier for electrons less the clean cell's, from the electrostatic potential at the deep atoms of each side, so that it includes any band bending in the first 1 to 2 nm. The barrier for holes changes by as much the other way. A barrier lies between the Fermi level and a band edge of bulk GaN, and is negative where the Fermi level is in that band. It wasn't tried in place of Ga or Pt or as an interstitial, where it may lie lower.", "warnings": ["Inside GaN the dopant trades some charge with Pt, which lowers that reference by an amount that depends on its depth and density.", "Some of these results are doubtful; see the notes after them."], "dopant_density_in_1e14_per_cm2": 2.02, "segregation_energy_eV": {"from the interior of GaN": {"r2SCAN": -1.72, "HSE06": -1.89}}, "electron_barrier_shift_eV": {"r2SCAN": -0.52, "HSE06": -0.57}, "lowest_site_at_the_interface": {"relaxed_in": "r2SCAN", "place": "the second atomic layer of GaN", "sort": "in place of N", "height_over_the_boundary_A": -2.0, "neighbours": "4 Ga at 1.91 to 2.23 Å", "replaces_atom": 102}, "barriers_eV": {"r2SCAN": {"clean": {"for electrons": 1.44, "for holes": 0.92}, "doped": {"for electrons": 0.92, "for holes": 1.44}}, "HSE06": {"clean": {"for electrons": 1.94, "for holes": 1.25}, "doped": {"for electrons": 1.37, "for holes": 1.82}}}, "at_a_lower_density_in_r2SCAN": {"dopant_density_in_1e14_per_cm2": 0.67, "segregation_energy_eV": {"from the interior of GaN": -0.99}, "electron_barrier_shift_eV": -0.17, "neighbours_at_the_interface": "4 Ga at 1.93 to 2.18 Å"}, "sites": [{"relaxed_in": "r2SCAN", "place": "the interior of GaN", "sort": "in place of N", "height_over_the_boundary_A": -12.0, "neighbours": "4 Ga at 2.01 to 2.07 Å", "replaces_atom": 78, "counts_as_the_interface": false, "energy_eV": {"r2SCAN": 1.72, "HSE06": 1.89}, "raises_the_upper_ends_levels_against_the_lowers_by_eV": {"r2SCAN": 2.19}}, {"relaxed_in": "r2SCAN", "place": "the sixth atomic layer of GaN", "sort": "in place of N", "height_over_the_boundary_A": -7.4, "neighbours": "4 Ga at 1.99 to 2.05 Å", "replaces_atom": 74, "counts_as_the_interface": false, "energy_eV": {"r2SCAN": 1.26}, "raises_the_upper_ends_levels_against_the_lowers_by_eV": {"r2SCAN": 1.77}}, {"relaxed_in": "r2SCAN", "place": "the third atomic layer of GaN", "sort": "in place of N", "height_over_the_boundary_A": -3.9, "neighbours": "3 Ga at 1.93 to 1.94 Å", "replaces_atom": 110, "counts_as_the_interface": true, "energy_eV": {"r2SCAN": 0.51, "HSE06": 0.51}, "electron_barrier_shift_eV": {"r2SCAN": -0.87, "HSE06": -0.96}}, {"relaxed_in": "r2SCAN", "place": "the second atomic layer of GaN", "sort": "in place of N", "height_over_the_boundary_A": -2.0, "neighbours": "4 Ga at 1.91 to 2.23 Å", "replaces_atom": 102, "counts_as_the_interface": true, "energy_eV": {"r2SCAN": 0.0, "HSE06": 0.0}, "electron_barrier_shift_eV": {"r2SCAN": -0.52, "HSE06": -0.57}}, {"relaxed_in": "r2SCAN", "place": "the second atomic layer of GaN", "sort": "in place of N", "height_over_the_boundary_A": -2.0, "neighbours": "4 Ga at 1.94 to 2.21 Å", "replaces_atom": 92, "counts_as_the_interface": true, "energy_eV": {"r2SCAN": 0.25}, "electron_barrier_shift_eV": {"r2SCAN": -0.55}}, {"relaxed_in": "r2SCAN", "place": "the first atomic layer of GaN", "sort": "in place of N", "height_over_the_boundary_A": -1.3, "neighbours": "3 Ga at 1.89 to 1.92 Å", "replaces_atom": 114, "counts_as_the_interface": true, "energy_eV": {"r2SCAN": 0.17}, "electron_barrier_shift_eV": {"r2SCAN": -0.13}}, {"relaxed_in": "r2SCAN", "place": "the first atomic layer of GaN", "sort": "in place of N", "height_over_the_boundary_A": -1.2, "neighbours": "3 Ga at 1.92 to 1.96 Å and 1 Pt at 2.42 Å", "replaces_atom": 104, "counts_as_the_interface": true, "energy_eV": {"r2SCAN": 0.19}, "electron_barrier_shift_eV": {"r2SCAN": -0.28}}], "change_in_an_electrons_potential_energy": {"about": "In r²SCAN, with the dopant on that lowest site: the median over the other atoms in slices of 4 Å, against the deep atoms of GaN.", "height_over_the_boundary_A": [-24, -22, -18, -14, -10, -6, -2, 2, 6, 10, 14], "eV": [0.0, 0.0, 0.0, 0.0, 0.0, 0.0, 0.1, 0.5, 0.52, 0.52, 0.52]}, "structures": {"about": "Cartesian positions in Å, both relaxed in r²SCAN. The doped one has the lowest site at the interface, and began from PET-MAD's relaxed structure. Atoms count from 1.", "cell": [[3.1829, 5.1839, 0.0], [-6.3657, 5.1839, 0.0], [0.0, 0.0, 54.2164]], "boundary_z": 32.01, "held_atoms": [1, 2, 3, 4, 17, 18, 19, 20, 33, 34, 35, 36, 49, 50, 51, 52, 53, 54, 141, 142, 149, 150, 157, 158, 165, 166], "clean": ["Ga 0.003 0.055 7.989", "N -3.180 8.450 8.123", "Ga -4.771 7.757 9.000", "N -4.771 5.823 8.976", "Ga -4.773 5.187 10.806", "N -1.590 8.416 10.818", "Ga -3.182 7.775 11.741", "N -3.182 5.823 11.734", "Ga -3.183 5.186 13.571", "N -3.183 3.232 13.575", "Ga -1.592 7.777 14.494", "N -1.592 5.824 14.492", "Ga -1.594 5.186 16.330", "N -1.594 3.233 16.331", "Ga -3.186 2.594 17.249", "N -0.002 5.825 17.249", "Ga 0.003 5.239 7.989", "N 0.003 3.266 8.123", "Ga -1.588 2.573 9.001", "N 1.595 5.823 8.976", "Ga 1.593 5.187 10.806", "N 1.593 3.232 10.818", "Ga 0.001 2.591 11.741", "N 0.001 0.639 11.734", "Ga -6.366 5.186 13.571", "N -3.183 8.416 13.575", "Ga -4.775 7.777 14.494", "N -4.775 5.824 14.492", "Ga -4.776 5.186 16.330", "N -1.594 8.417 16.331", "Ga -3.185 7.778 17.250", "N -3.185 5.825 17.249", "Ga -3.180 5.239 7.989", "N -3.180 3.266 8.123", "Ga -1.588 7.757 9.000", "N -1.588 5.823 8.976", "Ga -1.590 5.187 10.806", "N -1.590 3.232 10.818", "Ga -3.182 2.591 11.741", "N 0.001 5.823 11.734", "Ga 0.000 5.186 13.571", "N -0.001 3.233 13.575", "Ga -1.592 2.593 14.494", "N 1.591 5.824 14.492", "Ga 1.589 5.186 16.330", "N 1.589 3.233 16.331", "Ga -0.002 2.594 17.249", "N -0.002 0.641 17.249", "H 0.003 0.512 6.500", "H -3.180 8.093 7.168", "H 0.004 5.696 6.500", "H 0.003 2.909 7.168", "H -3.180 5.697 6.500", "H -3.180 2.909 7.168", "Ga -0.004 5.186 19.086", "N -0.004 3.233 19.086", "Ga -1.596 2.594 20.004", "N 1.587 5.825 20.005", "Ga 1.585 5.186 21.843", "N 1.585 3.233 21.843", "Ga -0.008 2.594 22.761", "N -0.009 0.641 22.765", "Ga 3.170 5.188 24.605", "N -3.191 8.418 24.598", "Ga -3.187 5.186 19.088", "N -3.187 3.233 19.087", "Ga -1.595 7.779 20.006", "N -1.595 5.826 20.006", "Ga -1.596 5.187 21.843", "N -1.597 3.234 21.841", "Ga -3.186 2.595 22.762", "N -0.005 5.826 22.762", "Ga -0.007 5.187 24.600", "N -0.011 3.234 24.596", "Ga -6.369 5.186 19.087", "N -3.187 8.417 19.087", "Ga -4.779 7.778 20.006", "N -4.778 5.825 20.008", "Ga -4.780 5.187 21.847", "N -1.596 8.418 21.845", "Ga -3.189 7.779 22.761", "N -3.186 5.826 22.764", "Ga -3.186 5.187 24.603", "N -3.184 3.234 24.599", "Ga 1.579 2.598 25.512", "N -4.782 5.829 25.510", "Ga -4.785 5.186 27.345", "N -1.593 8.418 27.337", "Ga -3.191 7.770 28.231", "N -3.190 5.826 28.246", "Ga -3.184 5.212 30.094", "N -3.186 3.259 30.089", "Ga -1.627 7.899 31.062", "N -1.657 5.940 31.061", "Ga -1.595 2.595 25.527", "N 1.576 5.827 25.530", "Ga 1.567 5.197 27.377", "N 1.577 3.245 27.344", "Ga 0.008 2.612 28.294", "N -0.010 0.662 28.254", "Ga -3.205 10.353 30.075", "N -3.207 8.422 30.034", "Ga -4.743 7.758 31.079", "N -4.803 5.825 30.945", "Ga -1.595 7.776 25.508", "N -1.592 5.822 25.527", "Ga -1.588 5.181 27.370", "N -1.593 3.229 27.372", "Ga -0.017 7.768 28.272", "N -0.019 5.814 28.350", "Ga -0.033 5.197 30.253", "N 0.025 3.252 30.167", "Ga -1.600 2.587 30.979", "N 1.622 5.834 31.016", "Pt 2.011 5.573 33.048", "Pt 0.577 2.207 34.222", "Pt 2.153 4.237 35.492", "Pt -5.792 6.114 36.656", "Pt -4.216 8.026 37.919", "Pt -1.785 3.054 33.333", "Pt -0.183 4.943 34.361", "Pt -1.847 1.635 35.580", "Pt -0.261 3.526 36.775", "Pt 1.338 5.441 37.948", "Pt -2.341 5.676 33.024", "Pt -1.047 7.704 34.253", "Pt -2.661 4.301 35.515", "Pt -1.091 6.170 36.737", "Pt -2.664 2.859 37.962", "Pt -4.751 4.704 32.700", "Pt -3.456 6.788 35.441", "Pt -1.843 8.773 36.655", "Pt -3.439 5.450 37.940", "Pt -3.514 8.194 33.199", "Pt -5.812 4.751 39.122", "Pt -4.232 6.637 40.386", "Pt -2.640 8.533 41.590", "Pt -4.232 5.237 42.849", "Pt -2.639 7.140 44.046", "Pt -4.255 3.844 45.312", "Pt -2.698 5.725 46.494", "Pt -1.103 7.622 47.716", "Pt -0.257 2.157 39.173", "Pt 1.342 4.051 40.374", "Pt -0.246 0.752 41.588", "Pt 1.346 2.649 42.826", "Pt -3.428 9.728 44.034", "Pt -5.047 6.437 45.300", "Pt -3.494 8.317 46.494", "Pt -5.081 5.030 47.716", "Pt -1.063 4.747 39.201", "Pt 0.533 6.641 40.410", "Pt -1.051 3.346 41.629", "Pt 0.549 5.241 42.846", "Pt -1.037 1.950 44.044", "Pt 0.526 3.844 45.300", "Pt 2.076 5.725 46.494", "Pt 0.489 2.438 47.716", "Pt -1.850 7.338 39.165", "Pt -3.448 4.044 40.408", "Pt -1.849 5.941 41.624", "Pt -0.257 7.830 42.865", "Pt -1.843 4.544 44.053", "Pt -0.274 6.433 45.310", "Pt -1.902 3.133 46.494", "Pt -0.307 5.030 47.716"], "doped": ["Ga 0.003 0.055 7.983", "N -3.180 8.450 8.117", "Ga -4.771 7.757 8.995", "N -4.771 5.823 8.970", "Ga -4.775 5.186 10.800", "N -1.593 8.415 10.813", "Ga -3.184 7.774 11.736", "N -3.184 5.821 11.729", "Ga -3.188 5.183 13.566", "N -3.188 3.230 13.570", "Ga -1.597 7.774 14.489", "N -1.597 5.821 14.488", "Ga -1.601 5.181 16.325", "N -1.601 3.228 16.327", "Ga -3.193 2.589 17.246", "N -0.009 5.819 17.245", "Ga 0.003 5.239 7.983", "N 0.003 3.266 8.117", "Ga -1.588 2.573 8.995", "N 1.595 5.823 8.970", "Ga 1.591 5.186 10.800", "N 1.590 3.231 10.813", "Ga -0.002 2.590 11.736", "N -0.001 0.637 11.729", "Ga -6.371 5.183 13.566", "N -3.188 8.414 13.570", "Ga -4.780 7.774 14.489", "N -4.780 5.821 14.488", "Ga -4.783 5.181 16.325", "N -1.601 8.412 16.327", "Ga -3.193 7.773 17.246", "N -3.193 5.819 17.246", "Ga -3.180 5.239 7.983", "N -3.180 3.266 8.117", "Ga -1.588 7.757 8.995", "N -1.588 5.823 8.970", "Ga -1.592 5.186 10.800", "N -1.593 3.231 10.813", "Ga -3.184 2.590 11.736", "N -0.001 5.821 11.729", "Ga -0.005 5.183 13.566", "N -0.005 3.230 13.570", "Ga -1.597 2.590 14.489", "N 1.586 5.821 14.488", "Ga 1.582 5.181 16.325", "N 1.582 3.228 16.327", "Ga -0.010 2.588 17.245", "N -0.009 0.635 17.246", "H 0.003 0.512 6.495", "H -3.180 8.093 7.162", "H 0.004 5.696 6.495", "H 0.003 2.909 7.162", "H -3.180 5.697 6.495", "H -3.180 2.909 7.162", "Ga -0.013 5.180 19.083", "N -0.014 3.226 19.083", "Ga -1.606 2.587 20.001", "N 1.578 5.818 20.002", "Ga 1.573 5.178 21.840", "N 1.572 3.224 21.841", "Ga -0.021 2.585 22.759", "N -0.021 0.632 22.762", "Ga 3.156 5.178 24.602", "N -3.206 8.407 24.598", "Ga -3.197 5.180 19.084", "N -3.197 3.227 19.083", "Ga -1.605 7.772 20.003", "N -1.605 5.818 20.002", "Ga -1.609 5.179 21.839", "N -1.609 3.226 21.838", "Ga -3.198 2.586 22.759", "N -0.018 5.817 22.759", "Ga -0.023 5.177 24.597", "N -0.027 3.224 24.597", "Ga -6.379 5.179 19.084", "N -3.197 8.410 19.084", "Ga -4.789 7.771 20.003", "N -4.788 5.817 20.004", "Ga -4.792 5.179 21.844", "N -1.608 8.409 21.842", "Ga -3.202 7.770 22.759", "N -3.199 5.817 22.761", "Ga -3.200 5.178 24.599", "N -3.197 3.224 24.598", "Ga 1.562 2.587 25.509", "N -4.796 5.819 25.507", "Ga -4.798 5.178 27.342", "N -1.608 8.410 27.336", "Ga -3.204 7.749 28.186", "N -3.206 5.824 28.248", "Ga -3.206 5.201 30.108", "N -3.234 3.247 30.090", "Ga -1.624 7.881 31.183", "N -1.680 5.942 31.034", "Ga -1.611 2.584 25.531", "N 1.561 5.815 25.524", "Ga 1.542 5.187 27.371", "N 1.559 3.231 27.350", "Ga -0.012 2.595 28.306", "N -0.029 0.636 28.241", "Ga -3.229 10.387 30.072", "O -3.203 8.439 29.970", "Ga -4.886 7.722 31.241", "N -4.830 5.824 30.915", "Ga -1.607 7.764 25.504", "N -1.608 5.811 25.524", "Ga -1.605 5.167 27.371", "N -1.612 3.213 27.376", "Ga -0.037 7.751 28.287", "N -0.038 5.798 28.336", "Ga -0.061 5.186 30.250", "N 0.004 3.235 30.165", "Ga -1.642 2.574 30.999", "N 1.595 5.812 30.991", "Pt 2.007 5.551 33.046", "Pt 0.604 2.185 34.191", "Pt 2.181 4.243 35.468", "Pt -5.771 6.124 36.642", "Pt -4.196 8.040 37.902", "Pt -1.767 3.045 33.334", "Pt -0.173 4.936 34.379", "Pt -1.828 1.635 35.582", "Pt -0.239 3.533 36.770", "Pt 1.352 5.453 37.951", "Pt -2.329 5.657 33.037", "Pt -1.031 7.711 34.244", "Pt -2.645 4.310 35.508", "Pt -1.075 6.179 36.737", "Pt -2.646 2.870 37.957", "Pt -4.731 4.694 32.689", "Pt -3.431 6.807 35.437", "Pt -1.823 8.786 36.650", "Pt -3.425 5.460 37.938", "Pt -3.491 8.175 33.143", "Pt -5.799 4.762 39.116", "Pt -4.221 6.646 40.381", "Pt -2.631 8.540 41.586", "Pt -4.228 5.243 42.846", "Pt -2.637 7.143 44.045", "Pt -4.253 3.846 45.310", "Pt -2.698 5.725 46.494", "Pt -1.103 7.622 47.716", "Pt -0.241 2.168 39.166", "Pt 1.354 4.059 40.367", "Pt -0.238 0.759 41.582", "Pt 1.352 2.653 42.821", "Pt -3.424 9.732 44.031", "Pt -5.046 6.438 45.300", "Pt -3.494 8.317 46.494", "Pt -5.081 5.030 47.716", "Pt -1.051 4.758 39.201", "Pt 0.542 6.650 40.412", "Pt -1.042 3.354 41.625", "Pt 0.555 5.245 42.845", "Pt -1.033 1.954 44.040", "Pt 0.529 3.846 45.297", "Pt 2.076 5.725 46.494", "Pt 0.489 2.438 47.716", "Pt -1.836 7.348 39.159", "Pt -3.438 4.052 40.402", "Pt -1.843 5.947 41.624", "Pt -0.252 7.836 42.862", "Pt -1.839 4.548 44.052", "Pt -0.272 6.435 45.309", "Pt -1.902 3.133 46.494", "Pt -0.307 5.030 47.716"]}, "notes_on_the_results": {"warnings": ["In r²SCAN a site about halfway to the interior of GaN differs from the like site there by −0.45 eV, so that reference depends on its depth or its neighbours.", "In r²SCAN the segregation energy from GaN changes by +0.73 eV at the lower density, so the main value isn't a lone dopant's."]}, "run_times": ["r²SCAN relaxation in our DFT code, 22 runs (166 atoms): 404 to 1,292 s each on 16 vCPUs (AMD EPYC).", "search of the dopant's sites with the learned potential PET-MAD (166 atoms): 349 s on 16 vCPUs (AMD EPYC).", "r²SCAN single point in our DFT code, 19 runs (166 atoms): 59 to 948 s each on 16 vCPUs (AMD EPYC).", "HSE06 single point in our DFT code, 4 runs (166 atoms): 398 to 1,030 s each on 60 vCPUs (AMD EPYC, Intel Xeon).", "HSE06 single point in our DFT code, 4 runs (166 atoms): 202 to 280 s each on 32 vCPUs (AMD EPYC, Intel Xeon).", "r²SCAN relaxation in our DFT code, 6 runs (498 atoms): 931 to 1,664 s each on 60 vCPUs (Intel Xeon).", "r²SCAN single point in our DFT code, 3 runs (498 atoms): 662 to 1,316 s each on 60 vCPUs (Intel Xeon).", "r²SCAN band edges of a bulk crystal in our DFT code, 2 runs (4 atoms): 7 to 9 s each on 16 vCPUs (AMD EPYC).", "HSE06 band edges of a bulk crystal in our DFT code (4 atoms): 11 s on 16 vCPUs (AMD EPYC)."]}